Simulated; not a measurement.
{"formula": "LiTlPbCl4", "space_group": "P2_1/m", "property": "refractive index and optical absorption", "method": {"name": "r²SCAN with spin–orbit coupling, by independent particles, with the shift that would give HSE06's gap without the coupling, and without excitons, local fields or phonons", "program": "dft", "known_error": "In our tests it missed 15 measured gaps of compounds of Tl, Pb or Bi by 0.4 eV on average, mostly too low, and eight refractive indices were 4% too high."}, "notes": ["Each transition is smeared by 0.1 eV, which limits how well an onset is placed.", "If this is a halide perovskite, its gap with the coupling is far too narrow: in our tests by 0.5 eV with germanium, and in static cubic cells by 1.1 to 2.1 with tin and 1.5 with lead.", "The remaining notes are on the crystal's structure and ground state.", "Without spin–orbit coupling, the gap in r²SCAN+rVV10 of a halide of Tl or Pb is typically about 10% too narrow.", "With spin–orbit coupling a gap in r²SCAN+rVV10 is usually too narrow, so it needn't be nearer the real one than the gap without."], "values": {"refractive_index_at_long_wavelengths": 2.04, "electronic_permittivity": 4.18, "refractive_index_at_589_nm": 2.13, "refractive_index_at_589_nm_by_polarisation": {"along b": 2.07, "nearly perpendicular to the bc plane": 2.11, "at 4° from c": 2.2}, "birefringence_at_long_wavelengths": 0.112, "birefringence_at_589_nm": 0.125, "abbe_number": 17, "onset_of_direct_absorption_at_1_per_μm_eV": 3.95, "onset_above_band_gap_eV": 0.04, "onset_of_direct_absorption_at_10_per_μm_eV": 4.13, "direct_absorption_at_589_nm_per_μm": 0, "efficiency_of_an_ideal_solar_cell_0.5_μm_thick_by_direct_absorption_percent": 0.0}, "structure": {"cell": {"a": 6.681, "b": 6.752, "c": 8.618, "beta": 109.24}, "sites": [["Li", "2e", 0.2182, 0.25, 0.3044], ["Tl", "2e", 0.735, 0.25, 0.9349], ["Pb", "2e", 0.7715, 0.25, 0.4433], ["Cl", "2e", 0.4209, 0.25, 0.1364], ["Cl", "2e", 0.4249, 0.25, 0.5781], ["Cl", "4f", 0.0189, 0.0055, 0.7295]], "relaxed_in": "r²SCAN+rVV10", "starting_structure": "a calculated one from the Alexandria database"}, "ground_state": {"method": "r²SCAN+rVV10", "program": "dft", "energy_above_hull_meV_per_atom": 51, "magnetic_order": "none"}, "notes_on_the_results": {"notes": ["Every transition is moved up by 0.51 eV, which without the coupling would make the least direct gap 4.56 eV, as in HSE06. The coupling narrows r²SCAN's least direct gap by 0.60 eV, to 3.44 eV, which the shift makes 3.95 eV. It narrows r²SCAN's band gap by 0.58 eV, and the same change turns the 4.49 eV in HSE06 into 3.91 eV.", "All polarisations reach 1 per μm together, at 3.95 eV.", "Up to 11 eV, the mean ε₂, smoothed by 0.1 eV, has peaks of 4.0 at 4.5 eV, 6.1 at 5.4 eV and 5.8 at 6.2 eV.", "Without the coupling, by the same functional and shift, absorption would reach 1 per μm at 4.61 eV, which is 0.12 eV above its band gap of 4.49 eV; the spread between polarisations would be 0.18 eV; the index at 589 nm would be 2.07; the Abbe number would be 21.6; a film's efficiency would be 0.0%."]}, "run_times": {"this_property": ["r²SCAN single point (14 atoms, 24 k-points): 11 s on 4 vCPUs (Intel Xeon).", "r²SCAN single point (14 atoms, 120 k-points): 14 s on 16 vCPUs (Intel Xeon).", "r²SCAN single point with band energies, 2 runs (14 atoms, 24 k-points): 9 s (bands at 50 k-points) and 21 s (bands at 86 k-points) on 16 vCPUs (Intel Xeon).", "HSE06 single point with band energies (14 atoms, 20 k-points, bands at 12 k-points): 26 s on 16 vCPUs (Intel Xeon).", "r²SCAN+SOC single point with band energies (14 atoms, 24 k-points, with a search for the band edges over many further k-points): 22 s on 16 vCPUs (Intel Xeon).", "r²SCAN+SOC single point with independent-particle optics (14 atoms, 30 k-points, 810-point k-mesh for the optics, 250 bands): 9.7 min on 16 vCPUs (Intel Xeon).", "r²SCAN single point with independent-particle optics (14 atoms, 30 k-points, 810-point k-mesh for the optics, 125 bands): 94 s on 16 vCPUs (Intel Xeon).", "r²SCAN single point with independent-particle optics (14 atoms, 48 k-points, 24-point k-mesh for the optics, 125 bands, k·p interpolation between the k-points): 2.0 min on 4 vCPUs (Intel Xeon).", "Together these used 3.6 vCPU-hours."]}}